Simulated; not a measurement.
{"formula": "RbYbS2", "space_group": "R-3m", "property": "Bader charges", "method": {"name": "r²SCAN+rVV10, with Bader's analysis of the density", "program": "our DFT code", "known_error": "In our tests on over 100 crystals, our DFT code's and VASP's mean charges of an element differed by 0.01 e in the median, and by about 0.3 e at most, in perchlorates, where our DFT code's match a calculation with all the electrons."}, "notes": ["A Bader charge is not an oxidation state: in a salt it's usually smaller, and in an alloy it also counts how the atoms share the space.", "Our own script averages the atoms' charges, and gives any maximum of the density on a bond between two like atoms of a non-metal or metalloid to those atoms.", "Electrons between the atoms, as in an electride, count as an atom's unless the density has a maximum there.", "The values leave out spin–orbit coupling.", "The remaining notes are on the crystal's structure and ground state.", "r²SCAN binds trivalent Yb too weakly, by about 0.6 eV for each Yb atom beyond its usual error, and divalent YbCl₂ by 0.4, in our tests against measurement. It also puts Yb's filled 4f levels too high, which narrows the gap of a compound of divalent Yb or closes it.", "r²SCAN+rVV10 can give a metal moments that are too large, or that the real one lacks, and can choose the wrong order."], "caution": "The crystal's structure or ground state is in some doubt; see the notes after the results.", "structure": {"cell": {"a": 4.018, "c": 22.567}, "sites": [["Rb", "3a", 0, 0, 0], ["Yb", "3b", 0, 0, 0.5], ["S", "6c", 0, 0, 0.2298]], "relaxed_in": "r²SCAN+rVV10", "starting_structure": "a measured one from the Crystallography Open Database"}, "values": {"mean_charges_e": {"Rb": 0.8, "Yb": 1.88, "S": -1.34}, "mean_basin_volumes_Å3": {"Rb": 26.9, "Yb": 14.6, "S": 31.8}}, "ground_state": {"method": "r²SCAN+rVV10", "program": "our DFT code", "energy_above_hull_meV_per_atom": 1, "magnetic_order": "antiferromagnetic"}, "notes_on_the_results": {"notes": ["The remaining notes are on the crystal's structure and ground state.", "With an open 4f shell on Yb, the crystal may really have a gap: in our tests r²SCAN left none in NaYbS₂, to which HSE06 gave 2.2 eV."]}, "run_times": {"this_property": ["Our DFT code, r²SCAN+rVV10 single point with Bader charges (16 atoms, 784 k-points, spin-polarised): 4.2 min on 16 vCPUs (AMD EPYC)."]}}